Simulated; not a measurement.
{"formula": "Rb6AmO6", "space_group": "R-3", "property": "magnetic ground state among collinear orders", "method": {"name": "r²SCAN", "program": "dft", "known_error": "On compounds of Ce, Yb and the actinides in our tests, it told rightly whether a magnet has a net moment or is an antiferromagnet in 29 of 41, and gave moments to 30 of 43 that have no magnetic order."}, "notes": ["The moments are spins alone, and a site's is that within a sphere whose radius is about 0.4 of its atom's shortest bond.", "The values with spin–orbit coupling rest on a further run, with no atom moved and the spins started along c. All the others leave it out.", "Nearly all the compounds of Am from which the hull is built are copies of like elements' compounds, so a missing competing phase is likelier than usual.", "A partly filled 5f shell has several states in r²SCAN, and a calculation can end in one that is up to 0.1 eV per atom above the lowest, with another gap and another ranking of the magnetic orders. In our tests against measurement, r²SCAN bound trivalent americium too weakly, by about 0.8 eV for each Am atom, and tetravalent by 0.4. So it can make americium divalent where it really isn't.", "The moments on americium are the spins alone, without the orbital moment, which opposes the spin and is usually as large or larger. The real moments on americium, and their order, may be quite different, or they may vanish.", "r²SCAN puts the filled 5f levels of americium too high and the empty ones too low, so the real gap may be much wider than r²SCAN's, as it was by 1.5 to 2 eV in our tests of three dioxides."], "caution": "Some of these results are doubtful; see the notes after them.", "structure": {"cell": {"a": 10.466, "c": 8.835}, "sites": [["Rb", "18f", 0.0473, 0.2549, 0.6661], ["Am", "3a", 0, 0, 0], ["O", "18f", 0.0343, 0.1791, 0.1379]], "relaxed_in": "r²SCAN", "starting_structure": "a guess, made by putting other elements into another crystal's structure, with its cell estimated from like compounds, by learned potentials and a fit to DFT's volumes"}, "values": {"magnetic_order": "ferromagnetic", "kind_of_order_is_decided_in_this_method": false, "net_moment_μB_per_formula_unit": 3.0, "magnetisation_T": 0.13, "site_moments_μB": {"Am": 3.38, "O": [-0.12, -0.16]}, "with_spin_orbit": {"sizes_of_spin_moments_μB": {"Am": 3.08, "O": 0.1}, "net_spin_moment_μB_per_formula_unit": 2.86}, "without_it_on_the_same_k_points": {"sizes_of_spin_moments_μB": {"Am": 3.38, "O": 0.13}, "net_spin_moment_μB_per_formula_unit": 3.0}, "list_of_orders_from_another_structure_or_filling": [{"order": "parallel spins", "energy_meV_per_magnetic_atom": 0}, {"order": "spins opposed in 1/3 of the Am–Am pairs at 6.72 Å", "energy_meV_per_magnetic_atom": 0.3}, {"order": "spins opposed in all of the Am–Am pairs at 6.72 Å", "energy_meV_per_magnetic_atom": 1.7}]}, "ground_state": {"method": "r²SCAN", "program": "dft", "energy_above_hull_meV_per_atom": 0}, "notes_on_the_results": {"notes": ["By their coarse meshes of k-points, the list's energies can be several meV off.", "The runs in the list of orders had another structure, spin state or filling of the orbitals than the ground state, so their energies don't measure the coupling of its spins.", "The magnetic order is undecided, since the lowest states are too close to rank with confidence. One of them has opposed spins and no net moment, and the values are for another.", "This is the lowest state found from 11 collinear starts. The list's distances and energies, per Am, are from rougher runs with fewer k-points, on one structure close to the final one. With the two compared states relaxed and with the full k-points, the best other state lies 0.4 meV per Am higher. In the rougher runs, an opposed order at +1.7 meV per Am has a gap in r²SCAN that is 0.12 eV wider than parallel spins'.", "Parallel spins gain 123 meV per Am on leaving the crystal's symmetry, under which the electrons share a degenerate level's orbitals equally. That comes from filling some of those orbitals rather than others, together with the distortion, and mostly from the filling if the atoms hardly move.", "Spin–orbit coupling, which the search of orders leaves out, splits an f shell's levels by itself, so the real crystal may gain nothing by distorting.", "A distortion to a lower symmetry strains the crystal by up to 0.3% and shifts atoms by up to 0.03 Å, which is averaged out in the structure that is given. Before that averaging, Am has 6 O (2 at 2.09 and 4 at 2.12 Å)."]}}